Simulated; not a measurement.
{"formula": "Mg2ZrTi", "space_group": "P4mm", "property": "relaxed structure and formation energy", "method": {"name": "r²SCAN", "program": "dft", "known_error": "On alloys and other crystals with few anions or none in our tests, it missed measured formation enthalpies by 0.05 eV per atom and volumes by 1.5% on average. Its competing phases and elements may have used any of our builds. Put on one zero, their energies agreed within 0.13 meV per atom in nine of ten, but about one magnetic run in fifty ended in another state."}, "notes": ["A learned potential took the relaxation's first steps, and DFT finished it. No distortion of lower symmetry was looked for, except any that an order of spins or orbitals brings, so the crystal may be unstable against one.", "The hull is built from a list of measured and predicted phases of these elements, in the same method. Most of those were relaxed by a learned potential and then loosely by DFT, which in a few left the potential's cell as it was.", "In our tests the cohesive energies of 22 transition metals missed by 0.4 eV per atom on average, and a compound carries its elements' errors in proportion.", "The states at the Fermi level are averaged over about 0.1 eV.", "A label such as Mg1 counts that element's sites, in the structure's order.", "The formation energy is relative to hcp Mg, ω-Zr (lower in r²SCAN than its usual form) and ω-Ti (lower in r²SCAN than its usual form).", "Our list of phases has no other structure of this formula, so none was compared."], "caution": "Some of these results are doubtful; see the notes after them.", "structure": {"cell": {"a": 2.989, "c": 9.547}, "sites": [["Mg", "1a", 0, 0, 0], ["Mg", "1b", 0.5, 0.5, 0.2584], ["Zr", "1a", 0, 0, 0.5293], ["Ti", "1b", 0.5, 0.5, 0.7489]], "relaxed_in": "r²SCAN", "before_relaxation": {"source": "a calculated one from the Alexandria database", "space_group": "P4mm", "cell": {"a": 3.008, "c": 9.456}, "sites": [["Mg", "1a", 0, 0, 0], ["Mg", "1b", 0.5, 0.5, 0.26], ["Zr", "1a", 0, 0, 0.53], ["Ti", "1b", 0.5, 0.5, 0.7505]]}}, "values": {"formation_energy_eV_per_atom": 0.024, "energy_above_hull_meV_per_atom": 36, "cohesive_energy_eV_per_atom": 3.43, "band_gap_eV": 0.0, "states_at_fermi_level_per_eV_per_atom": 0.54, "unenhanced_sommerfeld_coefficient_mJ_per_K2_per_mol_of_atoms": 1.28, "density_g_per_cm3": 3.65, "volume_Å3_per_atom": 21.33, "magnetic_order": "ferromagnetic", "kind_of_order_is_decided_in_this_method": false, "net_moment_μB_per_formula_unit": 0.11, "dimensions_of_bonding": 3, "is_polar": true, "nearest_neighbours_Å": {"Zr–Ti": 2.98, "Mg–Mg": 2.99}, "neighbours": {"Mg1": "8 Mg (4 at 2.99 and 4 at 3.25 Å) and 4 Ti at 3.20 Å [cuboctahedron]", "Mg2": "8 Mg (4 at 2.99 and 4 at 3.25 Å) and 4 Zr at 3.34 Å [cuboctahedron]", "Zr": "4 Ti at 2.98 Å, 4 Zr at 2.99 Å and 4 Mg at 3.34 Å [cuboctahedron]", "Ti": "4 Zr at 2.98 Å, 4 Ti at 2.99 Å and 4 Mg at 3.20 Å [cuboctahedron]"}, "lowest_mixture_of_other_formulas": [{"formula": "MgZr", "space_group": "P4/nmm", "share_of_atoms": 0.5, "formation_energy_eV_per_atom": -0.023, "structure_is_from": "OQMD"}, {"formula": "Mg", "share_of_atoms": 0.25}, {"formula": "Ti", "share_of_atoms": 0.25}], "energy_above_that_mixture_meV_per_atom": 36}, "notes_on_the_results": {"notes": ["Another state ties with parallel spins, which are shown by convention.", "The magnetic order is undecided, since the lowest states are too close to rank with confidence. DFT often gives a metal weak moments that the real one lacks, so this one's may not be real."]}, "run_times": {"relaxation_and_ground_state": ["The learned potential PET-MAD, first guess at the structure, which DFT may not use (4 atoms): 13 s on 4 vCPUs (AMD EPYC).", "r²SCAN single point, 12 runs: from 6 s (4 atoms, 392 k-points, light settings) to 65 s (8 atoms, 200 k-points, spin-polarised, light settings) on 4 vCPUs (AMD EPYC), summing to 4.5 min.", "r²SCAN single point (8 atoms, 1,296 k-points, spin-polarised): 23 s on 16 vCPUs (AMD EPYC).", "r²SCAN relaxation, 4 runs (4 atoms): from 14 s (486 k-points, 4 steps) to 26 s (486 k-points, spin-polarised, 4 steps) on 4 vCPUs (AMD EPYC), summing to 83 s.", "r²SCAN relaxation, 5 runs (4 atoms): from 15 s (2,420 k-points, 5 steps) to 37 s (2,592 k-points, spin-polarised, 4 steps) on 16 vCPUs (AMD EPYC), summing to 1.9 min.", "r²SCAN single point with band energies (4 atoms, 2,592 k-points, bands at 247 k-points, spin-polarised): 20 s on 16 vCPUs (AMD EPYC).", "Together these used 66 vCPU-minutes."]}}